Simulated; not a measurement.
{"formula": "TiNBr", "space_group": "Pmmn", "property": "electric field gradients and quadrupole couplings", "method": {"name": "r²SCAN+rVV10", "program": "dft", "known_error": "In our tests on 74 crystals, 83 quadrupole couplings of various elements lay typically 10% from the measured ones, and within 25% four times in five, though small ones can be far off."}, "notes": ["The gradients are for atoms at rest. Vzz is the tensor's principal value of largest size. A coupling is the size of eQVzz/h, for the isotope's tabulated quadrupole moment Q (Stone, IAEA, INDC(NDS)-0833, 2021)."], "caution": "The crystal's structure or ground state is in some doubt; see the notes after the results.", "structure": {"origin_choice": 2, "cell": {"a": 3.354, "b": 3.913, "c": 8.333}, "sites": [["Ti", "2a", 0.25, 0.25, 0.0903], ["N", "2b", 0.25, 0.75, 0.041], ["Br", "2b", 0.25, 0.75, 0.6718]], "relaxed_in": "r²SCAN+rVV10", "starting_structure": "a measured one from the Crystallography Open Database"}, "values": {"sites": {"Ti": {"Vzz_1e21_V_per_m2": 5.68, "asymmetry": 0.59, "isotope": "49Ti", "quadrupole_coupling_size_MHz": 33.9, "highest_NQR_line_MHz": 7.0}, "N": {"Vzz_1e21_V_per_m2": 0.47, "asymmetry": 0.43, "isotope": "14N", "quadrupole_coupling_size_MHz": 0.23, "highest_NQR_line_MHz": 0.198}, "Br": {"Vzz_1e21_V_per_m2": -13.4, "asymmetry": 0.04, "Vzz_axis": "along b", "isotope": "79Br", "quadrupole_coupling_size_MHz": 100, "highest_NQR_line_MHz": 50.1}}}, "ground_state": {"method": "r²SCAN+rVV10", "program": "dft", "energy_above_hull_meV_per_atom": 0, "magnetic_order": "none"}, "notes_on_the_results": {"notes": ["By Löwdin's projections, Br's p orbital along the axis of Vzz holds 1.87 electrons, and the two across it 1.74 each on average. These counts move charge from anions to cations, so they compare only between sites with like neighbours, and to about 0.03 electron. In our tests an imbalance of under 0.2 electron followed the gradient poorly.", "The remaining notes are on the crystal's structure and ground state.", "At its size, the gap in r²SCAN+rVV10 is typically 20 to 40% too narrow, by our tests, and can be under half the real one."]}, "run_times": {"this_property": ["r²SCAN+rVV10 single point with electric field gradients (6 atoms, 336 k-points): 9 s on 4 vCPUs (AMD EPYC).", "r²SCAN+rVV10 single point (6 atoms, 336 k-points): 10 s on 4 vCPUs (AMD EPYC).", "Together these used 76 vCPU-seconds."]}}